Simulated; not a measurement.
{"material": "amorphous Sn₄₉Zn₂₆Al₁₈In₇ oxide", "nominal_atomic_percent": {"Al": 6.88, "In": 2.68, "O": 61.76, "Sn": 18.74, "Zn": 9.94}, "how_its_cells_were_made": "The learned potential PET-MAD-S 1.6 cooled 6 melts of about 101 atoms (starting temperature 3200 to 3900 K) at 70 to 86 K/ps, with its pressure corrected to DFT's, to 45% of their starting temperature, and then to 300 K in a few ps. VASP, in r²SCAN+rVV10 without spin, then relaxed each glass's atoms and volume at 0 K. Springs kept the hot anions from pairing. So fast a quench leaves more disorder than a real glass has, and the composition may really crystallise or unmix.", "cells": 6, "density": {"method": "The volume that VASP's r²SCAN+rVV10 gave after the learned potential's quench.", "known_error": "It was 4% from the measured density (root mean square) in 45 oxide glasses and dense films.", "g_per_cm3": 5.96}, "thermal_conductivity": {"method": "Calculated by the harmonic theory of Allen and Feldman, in r²SCAN+rVV10 without spin, by our plane-wave PAW DFT code. That relaxed each cell's atoms again at its volume, to 0.003 eV/Å, and found its force constants by perturbation theory, at 500 eV and Γ. They were interpolated to 4×4×4 wavevectors, with the long-ranged forces of the Born charges. A mode's diffusivity sums its couplings to the others by the heat flux, and we gave that sum's delta function a Gaussian's standard deviation of 1.1 to 1.2 meV, which is four spacings of the lower half of the modes. The modes have Bose–Einstein statistics, and the structure is frozen at every temperature. Anharmonicity, the long free paths of sound waves, any electrons' heat and a film's interfaces are left out.", "known_error": "It usually reads low, and it failed its check on films. For about 55 bulk oxide glasses at room temperature, it gave a median 0.8 of the measured value, and 0.65 to 1.1 for eight in ten. About a quarter of those were measured as diffusivities, which we multiplied by our own heat capacities. For 19 oxide and nitride films the median was 0.8 too, but that range was 0.5 to 1.6, and it predicted the changes between one laboratory's films no better than assuming none. In–Zn and In–Ga–Zn oxides read 0.45 to 0.75, and no oxide of Hf or Zr could be checked. Other temperatures are nearly unchecked, and the cold values can be much lower still, as Si₃N₄'s was at 100 K.", "numerical_tests": "In tests on three to fourteen oxide cells each, other k-points, a higher cutoff or HSE06 moved the value at 300 K by under 2%. Twice the atoms moved Al₂O₃'s by 2%, and SiO₂'s by −1 ± 8%. VASP's force constants, with our own sum, agreed within 3% in two cells.", "at_300_k_w_per_m_k": 0.806, "its_standard_error_over_the_cells": 0.02, "by_cell_at_300_k_w_per_m_k": {"1": 0.768, "2": 0.802, "3": 0.839, "4": 0.797, "5": 0.761, "6": 0.872}, "thermal_diffusivity_at_300_k_mm2_per_s": 0.316, "by_temperature_w_per_m_k": {"100 K": 0.422, "150 K": 0.572, "200 K": 0.678, "250 K": 0.753, "300 K": 0.806, "400 K": 0.873, "500 K": 0.909, "600 K": 0.931}}, "minimum_thermal_conductivity": {"method": "Cahill and Pohl's formula, for comparison, with the speeds of sound from Voigt's averages of VASP's r²SCAN+rVV10 elastic constants. For those a learned potential proposed how the ions follow a strain.", "known_error": "For about 75 oxides and nitrides, the value at 300 K was a median 1.0 times the measured one, and 0.7 to 1.6 for eight in ten. Such cells' Young's moduli average about a fifth under the measured ones, so the speeds are probably a tenth low.", "longitudinal_and_transverse_speeds_km_per_s": [5.31, 2.79], "at_300_k_w_per_m_k": 1.0, "at_high_temperature_w_per_m_k": 1.1}, "thermodynamics": {"method": "Our harmonic sums over the same r²SCAN+rVV10 modes of our DFT code, at constant volume.", "known_error": "They weren't checked against measurements. They leave out anharmonicity, expansion, the glass transition and the configurational entropy.", "heat_capacity_j_per_g_k": {"100 K": 0.176, "150 K": 0.264, "200 K": 0.335, "250 K": 0.388, "300 K": 0.428, "400 K": 0.479, "500 K": 0.508, "600 K": 0.526}, "vibrational_entropy_at_300_k_j_per_k_and_mole_of_atoms": 19.4, "zero_point_energy_mev_per_atom": 69.8}, "vibrations": {"method": "Our sums over the same harmonic r²SCAN+rVV10 modes and Allen–Feldman diffusivities of our DFT code, with the cells pooled. A participation ratio is 1 where all atoms share a mode's energy equally.", "known_error": "They weren't checked against measurements. In four cells of various glasses, VASP's wavenumbers agreed within about 5 cm⁻¹ (root mean square). So small a cell describes the lowest band poorly, and overstates a localised mode's participation ratio.", "columns": ["per cent of the modes", "their mean diffusivity in mm²/s", "per cent of the conductivity at 300 K", "their mean participation ratio at Γ", "per cent of the infrared intensity at Γ, by the Born charges of every cell"], "by_wavenumber_per_cm": {"0 to 50": [1.3, 0.955, 5.2, 0.13, 0.2], "50 to 100": [7.2, 0.483, 14.6, 0.25, 1.1], "100 to 150": [10.1, 0.416, 17.2, 0.29, 2.0], "150 to 200": [9.3, 0.378, 14.0, 0.35, 3.8], "200 to 250": [8.4, 0.323, 10.5, 0.39, 5.4], "250 to 300": [7.6, 0.266, 7.4, 0.4, 6.1], "300 to 350": [6.6, 0.245, 5.7, 0.35, 7.7], "350 to 400": [6.1, 0.218, 4.4, 0.31, 8.5], "400 to 450": [6.1, 0.219, 4.1, 0.28, 11.1], "450 to 500": [6.3, 0.236, 4.1, 0.28, 11.3], "500 to 550": [6.3, 0.253, 4.1, 0.29, 11.4], "550 to 600": [5.6, 0.243, 3.2, 0.26, 8.3], "600 to 650": [5.2, 0.213, 2.3, 0.23, 7.2], "650 to 700": [4.8, 0.187, 1.7, 0.18, 5.4], "700 to 750": [4.2, 0.142, 1.0, 0.14, 4.2], "750 to 800": [2.7, 0.102, 0.4, 0.09, 2.4], "800 to 850": [1.2, 0.076, 0.1, 0.05, 2.3], "850 to 900": [0.6, 0.055, 0.0, 0.04, 0.9], "900 to 950": [0.3, 0.014, 0.0, 0.03, 0.8], "950 to 1000": [0.1, 0.003, 0.0, 0.02, 0.1]}}, "dielectric_response": {"method": "Perturbation theory in r²SCAN+rVV10 by our DFT code, on a shifted 2×2×2 mesh, with the ions' part from the harmonic modes at Γ. One soft mode can dominate that part in a cell, so these are medians over every cell.", "known_error": "These weren't themselves checked against measurements. In 356 oxide cells both constants were a median 2% above those of a method in VASP, whose static constant erred by about 25% against measured oxides. That one was 1.6 to 1.8 times too high for five of nine films with much La or Zr, and only 0.4 to 0.6 of the four highest measured constants, those of Nb₂O₅, SrTa₂O₆, LaLuO₃ and a bismuth borate.", "electronic_dielectric_constant": 4.04, "static_dielectric_constant": 14.1, "mean_born_charges_e": {"Al": 2.92, "In": 3.28, "O": -2.05, "Sn": 4.02, "Zn": 2.2}}, "run_times": ["r²SCAN+rVV10 relaxation, perturbation theory with a field and Allen–Feldman sums in our DFT code, 6 runs (97 to 102 atoms): 472 to 668 s each on 16 vCPUs (AMD EPYC, Intel Xeon)."]}